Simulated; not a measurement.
{"formula": "Y3UO7", "space_group": "Cmcm", "property": "effective masses", "method": {"name": "r²SCAN+U without spin–orbit coupling or phonons, as the bare bands' conductivity masses, averaged over each edge's carriers at 300 K", "program": "The DFT code and BoltzTraP2 26.3.1"}, "notes": ["A carrier's mass is the harmonic mean over directions.", "The distance to the next band is the least at one k-point, among the states within 0.1 eV of the edge.", "A density-of-states mass is that of one band with both spins which would hold as many carriers.", "The moments are held in their order, which a real crystal may have lost at 300 K. Another order, even of nearly the same energy, can halve or double a heavy mass.", "Values are capped at 50 mₑ. A heavier mass is only rough, and the interpolation's noise can make it far too light.", "These masses can depend strongly on the U, and with the same U two codes differed by a quarter in one of our tests. Real carriers in such a crystal may hop as small polarons, which are left out.", "In reality an actinide's 5f bands are much changed by spin–orbit coupling and by correlation, which are left out, so the figures for any edge that is made of them are only a rough guide.", "Coordinates of k are in the reciprocal axes of the conventional cell.", "The remaining notes are on the crystal's structure and ground state.", "The ground state's moments on uranium are the spins alone, without the orbital moments that spin–orbit coupling brings. The real moments on uranium, and their order, may be quite different, or they may vanish.", "In our tests on UO₂, CeO₂ and CeF₃, the gap in r²SCAN+U was about 1 to 3 eV too narrow (against the measured gaps in Chen and Kaltsoyannis, J. Phys. Chem. C 126, 11426, 2022; Lukens et al., Chemical Science, 2023; and Itoh et al., Journal of Luminescence, 2009).", "With spin–orbit coupling a gap in r²SCAN+U is usually too narrow, so it needn't be nearer the real one than the gap without.", "r²SCAN+U can choose the wrong magnetic order, or give one to a crystal that really has none."], "caution": "Some of these results are doubtful; see the notes after them.", "structure": {"cell": {"a": 7.549, "b": 10.734, "c": 7.668}, "sites": [["Y", "4a", 0, 0, 0], ["Y", "8g", 0.232, 0.2627, 0.25], ["U", "4b", 0, 0.5, 0], ["O", "4c", 0, 0.1338, 0.25], ["O", "4c", 0, 0.4041, 0.25], ["O", "4c", 0, 0.8661, 0.25], ["O", "16h", 0.212, 0.3745, 0.5304]], "relaxed_in": "r²SCAN+U (U = 1 eV on uranium)", "starting_structure": "a calculated one from the Alexandria database"}, "values": {"electron_mass_mₑ": 4.2, "electron_masses_by_direction_mₑ": {"along c": 1.7, "along b": 14, "along a": 25}, "electron_density_of_states_mass_mₑ": 3.8, "effective_density_of_conduction_states_at_300_K_per_cm3": 1.8e+20, "conduction_bottom_at": "Γ", "distance_to_the_next_conduction_band_of_its_spin_eV": 0.01, "distance_to_the_conduction_bottom_of_the_other_spin_eV": 0.07, "hole_mass_mₑ": 16, "hole_masses_by_direction_mₑ": {"along c": 5.5, "along a": "over 50", "along b": "over 50"}, "hole_density_of_states_mass_mₑ": 10, "effective_density_of_valence_states_at_300_K_per_cm3": 8e+20, "valence_top_at": "zone-boundary point k = (0, 1, 0)", "distance_to_the_next_valence_band_of_its_spin_eV": 0.0, "distance_to_the_valence_top_of_the_other_spin_eV": 0.91}, "ground_state": {"method": "r²SCAN+U", "program": "dft", "energy_above_hull_meV_per_atom": 37, "magnetic_order": "ferromagnetic", "kind_of_order_is_decided_in_this_method": false}, "notes_on_the_results": {"notes": ["The valence band comes within 0.02 eV of its top at Γ too.", "Holes, whose edge lies at the zone-boundary point k = (0, 1, 0): 5.54 mₑ along c, 82 along a and over 1800 along b, with a harmonic mean of 15.5. Their band comes within 0.02 eV of that edge at Γ, where the gap counts as direct. Their density-of-states mass, that of one band with both spins which would hold as many carriers as all their valleys do, is 10.0 mₑ. At the edge's own wavevector, the next band of its spin lies 0.21 eV lower. Among the states within 0.1 eV of the edge, that vertical distance falls to zero. The other spin's edge lies about 0.91 eV lower.", "The remaining notes are on the crystal's structure and ground state.", "The magnetic order is undecided, since the lowest states are too close to rank with confidence."], "on_the_method": {"known_error": "We have no test on magnets or on bands as narrow as its electrons' and holes', whose masses depend strongly on the functional and the U, and whose real carriers often hop as small polarons."}}, "run_times": {"this_property": ["r²SCAN+U single point with band energies, 6 runs (22 atoms, 128 k-points, spin-polarised): from 47 s (bands at 42 k-points) to 3.5 min (bands at 320 k-points) on 16 vCPUs (Intel Xeon), summing to 12 min.", "BoltzTraP2, band interpolation and Boltzmann transport (22 atoms, 12 bands, 397 irreducible k-points): 5 s on 4 vCPUs (AMD EPYC).", "Together these used 3.3 vCPU-hours."]}}